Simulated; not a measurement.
{"formula": "Fr2AmF8", "space_group": "I4/mmm", "property": "effective masses", "method": {"name": "r²SCAN without spin–orbit coupling or phonons, as the bare bands' conductivity masses, averaged over each edge's carriers at 300 K", "program": "The DFT code and BoltzTraP2 26.3.1"}, "notes": ["A carrier's mass is the harmonic mean over directions.", "The distance to the next band is the least at one k-point, among the states within 0.1 eV of the edge.", "A density-of-states mass is that of one band with both spins which would hold as many carriers.", "The moments are held in their order, which a real crystal may have lost at 300 K. Another order, even of nearly the same energy, can halve or double a heavy mass.", "In reality an actinide's 5f bands are much changed by spin–orbit coupling and by correlation, which are left out, so the figures for any edge that is made of them are only a rough guide.", "Coordinates of k are in the reciprocal axes of the conventional cell.", "The remaining notes are on the crystal's structure and ground state.", "Nearly all the compounds of Am and Fr from which the hull is built are copies of like elements' compounds, so a missing competing phase is likelier than usual.", "A partly filled 5f shell has several states in r²SCAN, and a calculation can end in one that is up to 0.1 eV per atom above the lowest, with another gap and another ranking of the magnetic orders. In our tests against measurement, r²SCAN bound trivalent americium too weakly, by about 0.8 eV for each Am atom, and tetravalent by 0.4. So it can make americium divalent where it really isn't.", "The ground state's moments on americium are the spins alone, without the orbital moments that spin–orbit coupling brings. In trivalent americium, the usual kind, the orbital moment cancels the spin, so americium may really have no moment.", "r²SCAN puts the filled 5f levels of americium too high and the empty ones too low, so the real gap may be much wider than r²SCAN's, as it was by 1.5 to 2 eV in our tests of three dioxides.", "r²SCAN can choose the wrong magnetic order, or give one to a crystal that really has none."], "caution": "Some of these results are doubtful; see the notes after them.", "values": {"electron_mass_mₑ": 18, "electron_masses_by_direction_mₑ": {"in the ab plane": 19, "along c": 16}, "electron_density_of_states_mass_mₑ": 6.6, "effective_density_of_conduction_states_at_300_K_per_cm3": 4.2e+20, "conduction_bottom_at": "zone-boundary point k = (0, 0, 1)", "distance_to_the_next_conduction_band_of_its_spin_eV": 0.0, "distance_to_the_conduction_bottom_of_the_other_spin_eV": 1.46, "hole_mass_mₑ": 14, "hole_masses_by_direction_mₑ": {"in the ab plane": 16, "along c": 12}, "hole_density_of_states_mass_mₑ": 7.8, "effective_density_of_valence_states_at_300_K_per_cm3": 5.5e+20, "valence_top_at": "zone-boundary point k = (0.5, 0.5, 0)", "distance_to_the_next_valence_band_of_its_spin_eV": 0.0, "distance_to_the_valence_top_of_the_other_spin_eV": 0.11}, "structure": {"cell": {"a": 7.215, "c": 11.19}, "sites": [["Fr", "4d", 0, 0.5, 0.25], ["Am", "2a", 0, 0, 0], ["F", "16m", 0.1693, 0.1693, 0.1091]], "relaxed_in": "r²SCAN", "starting_structure": "a guess, made by putting other elements into another crystal's structure, with its cell estimated from like compounds, by learned potentials and a fit to DFT's volumes"}, "ground_state": {"method": "r²SCAN", "program": "dft", "energy_above_hull_meV_per_atom": 28, "magnetic_order": "ferromagnetic", "kind_of_order_is_decided_in_this_method": false}, "notes_on_the_results": {"notes": ["The gap of these bands, 1.28 eV, is well under HSE06's, 2.42, so their edges may be other states than the real ones, or have other shapes.", "The remaining notes are on the crystal's structure and ground state.", "The magnetic order is undecided, since the lowest states are too close to rank with confidence. The spins lie 7.2 Å or more apart and hardly couple, so they would be paramagnetic at all but the lowest temperatures.", "The gap depends on the order: in r²SCAN and on the same k-points, another state, with opposed spins and no net moment, has a gap that is 0.10 eV wider."], "on_the_method": {"known_error": "We have no test on magnets or on bands as narrow as its electrons' and holes', whose masses depend strongly on the functional, and whose real carriers often hop as small polarons."}}, "run_times": {"this_property": ["r²SCAN single point with band energies, 5 runs (11 atoms, 128 k-points, spin-polarised): from 19 s (bands at 144 k-points) to 88 s (bands at 320 k-points) on 16 vCPUs, summing to 3.0 min.", "BoltzTraP2, band interpolation and Boltzmann transport (11 atoms, 16 bands, 158 irreducible k-points): 8 s on 4 vCPUs (Intel Xeon).", "Together these used 48 vCPU-minutes."]}}